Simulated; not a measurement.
{"formula": "Mn2RhSi", "space_group": "I-4m2", "property": "electric field gradients and quadrupole couplings", "method": {"name": "r²SCAN", "program": "dft", "known_error": "In our tests on 74 crystals, none a known magnet or with a U, 83 quadrupole couplings lay typically 10% from the measured ones, but small ones can be far off, and in four salts with nearly degenerate d orbitals Fe's Mössbauer splittings were mostly 1.6 to 3 times too large."}, "notes": ["The gradients are for atoms at rest. Vzz is the tensor's principal value of largest size. A coupling is the size of eQVzz/h, for the isotope's tabulated quadrupole moment Q (Stone, IAEA, INDC(NDS)-0833, 2021). A site's number counts its element's sites in the structure's order.", "The gradients are those of the magnetic state, whose order, uneven filling of the orbitals or slight distortion can give a site a gradient or an asymmetry that the structure's symmetry forbids. Where it makes a site's atoms differ, the largest is given. An NQR line leaves out the hyperfine field of that order, which would split it.", "The remaining notes are on the crystal's structure and ground state.", "r²SCAN can give a metal moments that are too large, or that the real one lacks, and can choose the wrong order.", "r²SCAN's large moments on Mn made several metals' volumes over 5% too large in our tests."], "caution": "Some of these results are doubtful; see the notes after them.", "structure": {"cell": {"a": 3.853, "c": 7.102}, "sites": [["Mn", "2a", 0, 0, 0], ["Mn", "2c", 0, 0.5, 0.25], ["Rh", "2b", 0, 0, 0.5], ["Si", "2d", 0, 0.5, 0.75]], "relaxed_in": "r²SCAN", "starting_structure": "a calculated one from the Alexandria database"}, "values": {"sites": {"Mn1": {"Vzz_1e21_V_per_m2": 3.53, "asymmetry": 0.13, "Vzz_axis": "along c", "isotope": "55Mn", "quadrupole_coupling_size_MHz": 28.2, "highest_NQR_line_MHz": 8.42}, "Mn2": {"Vzz_1e21_V_per_m2": -2.06, "asymmetry": 0.32, "Vzz_axis": "at 40° to its shortest bond (to Mn)", "isotope": "55Mn", "quadrupole_coupling_size_MHz": 16.4, "highest_NQR_line_MHz": 4.83}, "Rh": {"Vzz_1e21_V_per_m2": 3.62, "asymmetry": 0.4}, "Si": {"Vzz_1e21_V_per_m2": 1.24, "asymmetry": 0.72}}}, "ground_state": {"method": "r²SCAN", "program": "dft", "energy_above_hull_meV_per_atom": 72, "magnetic_order": "antiferromagnetic"}, "notes_on_the_results": {"notes": ["By Löwdin's projections, Mn1's d orbitals hold 5.70 electrons, and dxy + dx²−y² − (dxz + dyz)/2 − dz² is −0.01, with z along the axis of Vzz; Mn2's d orbitals hold 5.62 electrons, and dxy + dx²−y² − (dxz + dyz)/2 − dz² is −0.02, with z along the axis of Vzz. These counts move charge from anions to cations, so they compare only between sites with like neighbours, and to about 0.03 electron. A positive imbalance makes Vzz more positive, but uneven p orbitals, which aren't counted, often outweigh it.", "At Rh and Si, a coarser mesh of k-points may change the gradient by up to a quarter, or by 0.04 × 10²¹ V/m² where it is small.", "The remaining notes are on the crystal's structure and ground state.", "In its magnetic order, a distortion strains the crystal by up to 2.0% and shifts atoms by up to 0.05 Å, which is averaged out in the structure that is given."]}, "run_times": {"this_property": ["r²SCAN single point with electric field gradients, 2 runs (8 atoms, spin-polarised): 51 s (1,944 k-points) and 2.4 min (3,888 k-points) on 16 vCPUs (AMD EPYC).", "r²SCAN single point (8 atoms, 882 k-points, spin-polarised): 39 s on 16 vCPUs (Intel Xeon).", "Together these used 63 vCPU-minutes."]}}